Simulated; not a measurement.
{"title": "Selective deposition: the packing of a layer of pyridine on amorphous HfO₂ with 6.7 OH per nm²", "series": [{"series": "Selective deposition: a layer of pyridine on each surface", "what_changes": "the surface"}, {"series": "Selective deposition: a layer of each inhibitor on amorphous HfO₂ with 6.7 OH per nm²", "what_changes": "the inhibitor"}], "layer": "a layer of whole pyridine molecules", "equation": "pyridine → pyridine*", "notation": "A star marks what is bound to the surface.", "method": {"slab": "The slab was cut from a glass that the learned potential PET-MAD-S 1.6 quenched from the melt, and that r²SCAN+rVV10 relaxed to zero stress. Its lower part is held, and carries three split water molecules. That potential placed the water, and annealed the slab, and r²SCAN+rVV10 then chose among several forms. For this record DFT relaxed all but the 49 held atoms of the slab's 105 (Hf₂₈H₁₄O₆₃), in a periodic cell of 11.05 by 10.82 Å at 92° (1.19 nm²) that is 30 Å high.", "dft": "Plane-wave PAW DFT in our DFT code, with a cutoff of 540 eV (around which the plane waves fade out), the Γ point alone, Gaussian smearing of 0.01 eV and a dipole correction. Each gas is one molecule in a box, at the same cutoff. Structures were converged on r²SCAN+rVV10's own forces, nearly always to 0.04 eV/Å, and to 0.1 unless a doubt says otherwise, by our optimiser, in which a learned potential only chooses the next point. Each energy is then a single point with a search for lower electronic states, magnetic ones included. The values in HSE06-D3(BJ), optB88-vdW, rev-vdW-DF2 and ωB97M-V are such single points on r²SCAN+rVV10's structures, and not those methods' own minima or saddles. VASP 6.6.1 repeated r²SCAN+rVV10's single points, with its own PAW datasets and a cutoff of 600 eV.", "form": "Its form is the adsorbed molecule's, with no further reaction.", "search": "Molecules were added one at a time, from 309 starts in all, which the potential PET-MAD (PET-MAD-S 1.6, learned from r²SCAN without spin), with D3(BJ) added, relaxed and ranked. The molecules could change their sites, and evenly spaced starts were tried too. The best were also annealed from 450 K with a second learned potential. At each listed coverage DFT took a few steps from the best few of each search, and relaxed the lowest. A lower packing may exist."}, "known_errors": ["This method's transition states missed our check against measurements: r²SCAN+rVV10 put 18 of 19, mostly of small molecules on silicon and metals, lower against the gas than experiments do, and was off by 0.38 eV on average (76% of their mean size, or 3.7 decades in a rate at 250 °C), and rev-vdW-DF2 by 0.30 eV (59%). A second check judged r²SCAN+rVV10's mean errors by pass marks that we fixed beforehand. Its measurements are mostly of small molecules, and its desorptions mostly of weakly bound ones, near 200 K. The 55 free-energy barriers to desorption from metals were 22% off, mostly too high, which passes, but is no better than guessing one value for all (rev-vdW-DF2 was 30% off, mostly too low, and misses). Without Au and Ag r²SCAN+rVV10's error is 32%, which would miss. The 31 on bare oxides and graphite were 18% off, which passes (rev-vdW-DF2 was 29% off, and misses). The 20 prefactors of desorption were 1.5 decades off, mostly too high, which only just passes, but is no better than guessing one value for all. The 16 free-energy barriers to a first reaction on metals were 26% off, mostly too low, which misses (rev-vdW-DF2 was 26% off, mostly too low, and misses). The 14 free-energy barriers to a layer's decomposition on metals were 51% off, mostly too high, which misses, and is no better than guessing one value for all (rev-vdW-DF2 was 50% off, and misses). The worst was four times too high, in a perfect layer that left its fragments no free site, and 3 more layers gave no value. The 10 chances that a precursor reacts at a collision were 4.2 decades off, too high in 8, which misses, and is no better than guessing one value for all (rev-vdW-DF2 was 4.0 decades off, too high in 8, and misses). About half of those references are our estimates from the dose that saturates a face, whereas the calculation is for its best site. The 12 chances that H₂ or CH₄ reacts at a collision with a metal were 1.6 decades off, too high in 12, which passes (rev-vdW-DF2 was 1.0 decades off, too high in 10, and passes). The 43 full layers' densities were 27% off, which misses. On metals the outcome was right for 42 of 43 molecules that react on heating, and 18 of 27 that leave whole, which misses. Another 5 of its slowest cases hadn't ended. No rate was checked for a precursor of Mo, Ru or Hf, on a native oxide, or for any precursor on a layer.", "Of 30 random early layers that were searched again, twice as hard and from another seed, 28 (nine on conductors) were compared in r²SCAN+rVV10, as the other two had since been given another form. The full layer's count changed in 10 (36%), by one molecule in seven and by two in three, so its density is rough. At the same coverage the mean energy of adding moved by 0.05 eV on average (4% of its mean size), either way. The first molecule's moved by over 0.1 eV in five, and by 0.69 eV (32%) at most.", "This is one patch of 1.2 nm² of one glass, whose sites differ from each other and from other patches'.", "Every molecule takes one form, that of the first on the clean face, and counts only if it lies about as close to the face as that. Later reactions, such as further bonds to the face or cross-links, are left out, as are the barriers to adding each molecule. The cell holds a whole number of molecules, so the density comes in steps of 0.84 per nm². A real layer has disorder and gaps that so small a cell can't show.", "Energies are electronic ones, extrapolated to no smearing, with no zero-point, thermal or entropy terms and no spin–orbit coupling. They hold for this slab and coverage, and the slab's size wasn't varied for this case.", "These are calculated steps on ideal slabs, and no forecast of whether or where a film grows, even where the methods agree. A rule that we built on such steps called 22 of 50 published cases of selective deposition rightly (44%), where always saying “no selectivity” gets 25."], "doubts": ["Some of these results are doubtful; see the notes after them."], "coverages": {"about": "An energy of adding is the equation's, for each molecule that was added since the row before, and is negative where that is favourable. Heights are those of each molecule's top atom above the clean face's four highest heavy atoms. The hidden share and the widest opening (a circle's diameter) are of the molecules' van der Waals spheres, seen from straight above. The spacing is the mean distance to the nearest molecule's foot. Charges are Bader's, for each molecule's largest fragment. All but the energies are r²SCAN+rVV10's.", "in_order": [{"molecules": 0, "per_nm2": 0.0, "protons_on_the_face": {"O–H": 8}, "dipole_e_Å": 0.45, "levels_from_the_vacuum_eV": {"highest_filled": -5.68, "lowest_empty": -1.4}}, {"molecules": 1, "per_nm2": 0.8, "energy_of_adding_eV": {"r²SCAN+rVV10": -1.37, "rev-vdW-DF2": -1.19, "optB88-vdW": -1.4, "HSE06-D3(BJ)": -1.48, "ωB97M-V": -1.47, "r²SCAN+rVV10 in VASP": -1.39}, "bonds_to_the_face": {"N–Hf": {"for_each_molecule": 1.0, "mean_Å": 2.51}}, "heights_Å": [1.8], "spacing_Å": 10.8, "hidden_share": 0.25, "widest_opening_Å": 9.1, "charge_e": 0.04, "protons_on_the_face": {"O–H": 8}, "dipole_e_Å": 0.72, "levels_from_the_vacuum_eV": {"highest_filled": -5.29, "lowest_empty": -2.08}}, {"molecules": 2, "per_nm2": 1.7, "is": "the full layer", "bonds_to_the_face": {"N–Hf": {"for_each_molecule": 1.0, "mean_Å": 2.47}}, "heights_Å": [2.9, 3.5], "spacing_Å": 4.8, "hidden_share": 0.38, "widest_opening_Å": 7.4, "charge_e": 0.04, "protons_on_the_face": {"O–H": 8}, "dipole_e_Å": 1.26, "levels_from_the_vacuum_eV": {"highest_filled": -4.49, "lowest_empty": -1.83}}, {"molecules": 3, "per_nm2": 2.5, "is": "one more than the full layer", "bonds_to_the_face": {"N–Hf": {"for_each_molecule": 1.0, "mean_Å": 2.53}}, "heights_Å": [2.8, 3.4, 4.5], "spacing_Å": 4.4, "hidden_share": 0.59, "widest_opening_Å": 5.0, "charge_e": 0.03, "protons_on_the_face": {"O–H": 8}, "dipole_e_Å": 1.61, "levels_from_the_vacuum_eV": {"highest_filled": -3.93, "lowest_empty": -1.58}}]}, "full_layer": {"criterion": "By our own criterion the layer is full once further molecules would each gain over 0.5 eV less than the first, on average. That is the least limit that we use.", "molecules": 2, "per_nm2": 1.7, "count_by_each_method_among_the_listed_coverages": {"r²SCAN+rVV10": 2, "rev-vdW-DF2": 2, "optB88-vdW": 2, "HSE06-D3(BJ)": 1, "ωB97M-V": 1}}, "values": [{"quantity": "the energy of adding the first molecule", "eV": {"r²SCAN+rVV10": -1.37, "rev-vdW-DF2": -1.19, "optB88-vdW": -1.4, "HSE06-D3(BJ)": -1.48, "ωB97M-V": -1.47, "r²SCAN+rVV10 in VASP": -1.39}, "agreement": "The slab's 5 methods with dispersion agree on the sign, and span 0.29 eV, or 21% of r²SCAN+rVV10's value."}, {"quantity": "the mean energy of adding a molecule, up to the full layer", "eV": {"r²SCAN+rVV10": -1.14, "rev-vdW-DF2": -0.97, "optB88-vdW": -1.16, "HSE06-D3(BJ)": -1.18, "ωB97M-V": -1.2, "r²SCAN+rVV10 in VASP": -1.16}, "agreement": "The slab's 5 methods with dispersion agree on the sign, and span 0.23 eV, or 20% of r²SCAN+rVV10's value."}], "desorption": {"about": "Rates are by transition-state theory, from each named method's energies on r²SCAN+rVV10's structures, with a value for each temperature. The spread is the range of the methods' logarithms. rev-vdW-DF2 and optB88-vdW are close kin, so their agreement shows little. Gases are ideal, with their translation, rigid rotation, symmetry number and spin. Calculated vibrations are r²SCAN+rVV10's harmonic ones, of the whole molecule and of the surface's light atoms that it engages. A small imaginary one counts as real, and any under 50 cm⁻¹ is raised to that. Every site is taken to cover 0.2 nm², to match the calculated one, to ignore its neighbours and to trap each molecule that strikes it while it's empty. Desorption follows from that by detailed balance. “At once” marks a constant over kT/h, about 10¹³ s⁻¹, where this theory fails and no spread is given. Tunnelling, other conformers and a weakly bound molecule's free gliding are left out, so the spread isn't the whole error. These are single steps on an ideal face, and not rates of growth. The rates below, of a molecule alone and from the full layer, both take the vibrations of a lone molecule on the clean face.", "celsius": [150, 250, 350, 450], "log10_per_second_alone": {"r²SCAN+rVV10": [2.2, 5.1, 7.0, 8.3], "rev-vdW-DF2": [4.3, 6.8, 8.4, 9.6], "optB88-vdW": [1.8, 4.8, 6.7, 8.1], "HSE06-D3(BJ)": [0.9, 4.0, 6.1, 7.5], "ωB97M-V": [1.0, 4.1, 6.2, 7.6], "spread": [3.4, 2.8, 2.3, 2.1]}}, "structure": {"about": "The full layer as r²SCAN+rVV10 relaxed it, in Å, without the hydrogens on carbon. The vacuum lies along +z.", "cell_in_the_plane": [[11.05, 0.0], [-0.3, 10.82]], "molecules": ["C 10.53 1.00 19.60; C 9.39 0.22 19.63; C 8.56 0.21 18.51; N 8.81 0.94 17.42; C 9.90 1.72 17.42; C 10.79 1.77 18.48", "C 8.61 4.67 20.11; C 8.08 3.84 19.12; C 7.81 4.37 17.87; N 8.02 5.66 17.59; C 8.53 6.46 18.53; C 8.85 6.00 19.80"], "atoms_of_the_face_that_they_are_bonded_to": "Hf 7.40 6.70 15.46; Hf 7.92 0.15 15.24"}, "notes_on_the_results": {"doubts": ["By r²SCAN+rVV10 this form wouldn't be taken up in 100 s at 100 Pa and then stay for a second, between 100 and 300 °C, so the layer may not form.", "The layer that we call full hides 38% of the face, not counting the face's own groups, and has an opening 7.4 Å wide. One more molecule can be added, and only our criterion on its energy stops the layer there."]}, "run_times": ["search for a layer's packing with the learned potential PET-MAD and D3(BJ), 6 runs (116 to 171 atoms): 346 to 633 s each on 32 vCPUs (AMD EPYC).", "r²SCAN+rVV10 relaxation in our DFT code, with the learned potential PET-MAD choosing the steps, 3 runs (105 to 116 atoms): 19 to 171 s each on 16 vCPUs (AMD EPYC).", "r²SCAN+rVV10 single point in our DFT code, with a search for lower electronic states, 7 runs (105 to 149 atoms): 88 to 231 s each on 16 vCPUs (AMD EPYC).", "anneals by molecular dynamics, and relaxations with a learned potential, and not DFT, 4 runs (116 to 149 atoms): 103 to 115 s each on one shared H100.", "r²SCAN+rVV10 start of a relaxation in our DFT code, with the learned potential PET-MAD choosing the steps, 20 runs (116 to 149 atoms): 33 to 223 s each on 16 vCPUs (AMD EPYC, Intel Xeon).", "r²SCAN+rVV10 relaxation of a molecule in our DFT code, with the learned potential PET-MAD choosing the steps (11 atoms): 25 s on 8 vCPUs (AMD EPYC).", "r²SCAN+rVV10 single point of a molecule in our DFT code, with a search for lower electronic states (11 atoms): 41 s on 8 vCPUs (AMD EPYC).", "search for a layer's weakest molecule with the learned potential PET-MAD and D3(BJ) (127 atoms): 91 s on 16 vCPUs (AMD EPYC).", "rev-vdW-DF2 single point in our DFT code, with a search for lower electronic states, 4 runs (105 to 138 atoms): 43 to 75 s each on 16 vCPUs (AMD EPYC).", "optB88-vdW single point in our DFT code, with a search for lower electronic states, 4 runs (105 to 138 atoms): 44 to 67 s each on 16 vCPUs (AMD EPYC).", "HSE06-D3(BJ) single point in our DFT code, with a search for lower electronic states, 4 runs (105 to 138 atoms): 22 to 27 s each on one H200.", "ωB97M-V single point in our DFT code, with a search for lower electronic states, 4 runs (105 to 138 atoms): 39 to 44 s each on one H200.", "rev-vdW-DF2 single point of a molecule in our DFT code, with a search for lower electronic states (11 atoms): 12 s on 8 vCPUs (AMD EPYC).", "optB88-vdW single point of a molecule in our DFT code, with a search for lower electronic states (11 atoms): 18 s on 8 vCPUs (AMD EPYC).", "HSE06-D3(BJ) single point of a molecule in our DFT code, with a search for lower electronic states (11 atoms): 22 s on 8 vCPUs (AMD EPYC).", "ωB97M-V single point of a molecule in our DFT code, with a search for lower electronic states (11 atoms): 46 s on 8 vCPUs (AMD EPYC)."]}